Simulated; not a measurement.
{"formula": "HoCo3B2", "space_group": "P6/mmm", "property": "phonon spectrum", "method": {"name": "harmonic phonons by finite displacements in r²SCAN", "program": "Our DFT code for the forces and phonopy 4.13 for the interpolation, with our own scripts for the force constants and sums", "known_error": "In our tests on crystals that r²SCAN makes magnetic metals, the highest optical frequency at Γ, without any longitudinal shift, was typically 4% from the measured one and at worst 19% (12 crystals), but it gave a stable ferromagnet (hcp Co) a large imaginary mode in two programs."}, "notes": ["The force constants are from frozen waves at 12 distinct wavevectors, on a superlattice that is at least 11 Å across.", "Its magnetic state has less symmetry than its space group, as has any distortion that comes with it, which can split modes, and where it makes two kinds of one named point, the softer is listed.", "The electrons are smeared by 0.15 eV, which weakens any anomaly that comes from the Fermi surface.", "The sums over the modes are given whether or not the crystal survives to each temperature, and leave out anharmonicity, thermal expansion, the electrons' part and the spins' part.", "The sums also lack the part of the 4f electrons that are held in the core.", "The k-points can move a metal's low modes far: in our tests a denser mesh raised one by half in one metal, and made a large imaginary one real in another.", "The spectrum is that of this magnetic state, and weak moments that the real metal lacks could hide an instability.", "An instability that the Fermi surface causes between the calculated wavevectors could be missed, as could a weak one to a uniform strain.", "The Debye temperature is that of a Debye spectrum with the same mean frequency, and can lie far from the usual one, which rests on the sound waves.", "The dispersion's lines are in the reciprocal axes of the conventional cell, and run from Γ up to the wave that doubles the primitive cell. A point with * is interpolated, which is least sure for the lowest branches, and can make a real mode imaginary. The moments make some equivalent directions unlike. Each line is only one of those, and its indices don't say which.", "Our tests of these vibrations against measurement had no crystal with a partly filled 4f shell in the core.", "The remaining notes are on the crystal's structure and ground state.", "Ho is calculated as trivalent, with its 4f electrons held in the core, so their moment and levels are left out. Its PAW file is pslibrary's, regenerated with an added f projector that was set by agreement with VASP.", "r²SCAN puts the magnetic metals Cr, Fe and Co too low in energy beside many of their compounds, so one that has been made can seem unstable, most of all where that element is among its competing phases.", "r²SCAN can give a metal moments that are too large, or that the real one lacks, and can choose the wrong order."], "values": {"has_imaginary_modes": false, "highest_frequency_cm-1": 654, "optical_frequencies_at_gamma_cm-1": [140, 146, 147, 189, 217, 218, 281, 281, 384, 424, 428, 553, 563, 564, 612], "frequencies_at_zone_boundary_cm-1": {"L": [80, 88, 157, 179, 187, 205, 217, 241, 247, 286, 299, 323, 468, 475, 484, 488, 629, 641], "A": [94, 94, 155, 157, 189, 192, 193, 217, 239, 309, 309, 323, 465, 471, 482, 482, 623, 651], "M": [98, 102, 126, 137, 161, 197, 210, 216, 226, 253, 282, 341, 433, 505, 514, 551, 565, 586]}, "dispersion_cm-1": {"(ζ, 0, 0)": {"ζ = 0": [0, 0, 0, 140, 146, 147, 189, 217, 218, 281, 281, 384, 424, 428, 553, 563, 564, 612], "ζ = 1/8*": [37, 38, 61, 141, 147, 153, 190, 216, 217, 278, 281, 380, 429, 435, 554, 559, 563, 610], "ζ = 1/4": [69, 70, 104, 146, 147, 176, 196, 211, 214, 269, 281, 367, 432, 460, 548, 557, 560, 602], "ζ = 3/8*": [91, 92, 121, 142, 154, 203, 207, 210, 212, 259, 281, 350, 434, 486, 531, 555, 562, 592], "ζ = 1/2": [99, 100, 126, 137, 160, 198, 211, 214, 226, 253, 281, 341, 434, 504, 516, 552, 566, 586]}, "(ζ, ζ, 0)": {"ζ = 0": [0, 0, 0, 140, 146, 147, 189, 217, 218, 281, 281, 384, 424, 428, 553, 563, 564, 612], "ζ = 1/6*": [78, 78, 111, 148, 156, 171, 205, 208, 213, 263, 284, 361, 433, 466, 546, 556, 558, 599], "ζ = 1/4*": [97, 101, 120, 163, 174, 181, 196, 210, 231, 239, 297, 340, 434, 496, 532, 545, 566, 586], "ζ = 1/3*": [101, 113, 114, 181, 182, 190, 192, 207, 214, 240, 317, 318, 433, 519, 521, 535, 575, 575], "ζ = 1/2": [98, 102, 126, 137, 161, 197, 210, 216, 226, 253, 282, 341, 433, 505, 514, 551, 565, 586]}, "(0, 0, ζ)": {"ζ = 0": [0, 0, 0, 140, 146, 147, 189, 217, 218, 281, 281, 384, 424, 428, 553, 563, 564, 612], "ζ = 1/8*": [52, 53, 79, 150, 150, 157, 191, 210, 210, 284, 286, 375, 432, 437, 549, 551, 578, 613], "ζ = 1/4*": [84, 84, 140, 164, 165, 190, 191, 192, 198, 293, 296, 353, 449, 456, 518, 520, 615, 622], "ζ = 3/8*": [93, 93, 166, 168, 176, 184, 184, 210, 225, 304, 305, 332, 461, 468, 491, 492, 620, 647], "ζ = 1/2": [94, 94, 155, 157, 189, 192, 193, 217, 239, 309, 309, 323, 465, 471, 482, 482, 623, 651]}}, "density_of_states": {"bin_width_cm-1": 40, "percent_of_modes": [0, 1, 11, 7, 16, 13, 5, 8, 5, 1, 2, 7, 9, 4, 3, 7, 1]}, "mean_frequency_cm-1": 310, "mean_frequency_by_element_cm-1": {"Ho": 118, "Co": 240, "B": 511}, "debye_temperature_of_the_mean_frequency_K": 594, "widest_gap_cm-1": 40, "branch_groups": [{"branches": 12, "range_cm-1": [0, 384], "kinetic_energy_percent": {"Co": 72, "Ho": 25}}, {"branches": 6, "range_cm-1": [424, 654], "kinetic_energy_percent": {"B": 93}}], "zero_point_energy_meV_per_atom": 57.6, "vibrational_free_energy_meV_per_atom": {"50 K": 57, "100 K": 56, "200 K": 45, "298 K": 27, "600 K": -68, "1000 K": -250}, "vibrational_entropy_J_per_K_mol_atoms": {"50 K": 1.2, "100 K": 5.4, "200 K": 14.4, "298 K": 21.8, "600 K": 37.3, "1000 K": 49.6}, "isochoric_heat_capacity_J_per_K_mol_atoms": {"50 K": 3.2, "100 K": 9.3, "200 K": 16.7, "298 K": 20.2, "600 K": 23.5, "1000 K": 24.4}, "isochoric_specific_heat_at_298_K_J_per_g_K": 0.334, "mean_on_site_force_constant_N_per_m": {"Ho": 151, "Co": 225, "B": 172}, "rms_displacement_along_one_axis_at_298_K_Å": {"Ho": 0.065, "Co": 0.058, "B": 0.07}, "rms_displacement_along_one_axis_at_0_K_Å": {"Ho": 0.031, "Co": 0.037, "B": 0.058}, "rms_displacement_by_axis_at_298_K_Å": {"Ho": {"c": 0.053, "perpendicular to c": 0.07}, "Co": {"c": 0.066, "perpendicular to c": 0.054}, "B": {"c": 0.064, "perpendicular to c": 0.072}}}, "structure": {"cell": {"a": 5.008, "c": 2.935}, "sites": [["Ho", "1a", 0, 0, 0], ["Co", "3g", 0.5, 0, 0.5], ["B", "2c", "1/3", "2/3", 0]], "relaxed_in": "r²SCAN", "starting_structure": "a measured one from the Crystallography Open Database"}, "ground_state": {"method": "r²SCAN", "program": "our DFT code", "energy_above_hull_meV_per_atom": 15, "magnetic_order_without_4f_moments": "antiferromagnetic"}, "notes_on_the_results": {"notes": ["The zone's boundary is listed only where a wave doubles the cell. The softest mode there has 95% of its kinetic energy on Ho, and moves the atoms mostly perpendicular to c. Ho moves furthest.", "The forces are those of its calculated antiferromagnetic order at 0 K."]}, "run_times": {"this_property": ["Our DFT code, r²SCAN single point, 108 runs (spin-polarised): from 27 s (12 atoms, 768 k-points) to 10 min (48 atoms, 192 k-points) on 16 vCPUs, summing to 7.8 h.", "phonopy, phonon spectrum and thermal properties from given force constants (6 atoms): 2 s on 4 vCPUs (Intel Xeon).", "phonopy, phonon density of states from given force constants (6 atoms): 3 s on 4 vCPUs (Intel Xeon).", "phonopy, phonon dispersion from given force constants (6 atoms): 2 s on 4 vCPUs (Intel Xeon).", "Together these used 125 vCPU-hours."]}}